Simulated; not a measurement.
{"series": "surface segregation, as the dopant changes (its sublattice: cation sites; crystal: GaN; face: (0001)-2×2 with N adatoms; cover: H)", "what_changes": "the dopant", "about": "These values are gathered from the members' own records, and the series may have further members that aren't given here. A pair of members is compared in the methods that have both. The methods disagree on it if two put it in opposite orders, each by more than any stated margin, and it's otherwise too close to tell if one is within that margin. Signs are counted likewise. A percentage is null where the mean size is within the margin. Agreement between methods doesn't show that they're right.", "quantities": [{"quantity": "the segregation energy from a deep layer to the lowest site in the outermost layer of the atoms that it replaces, with any cover left in place, in eV", "methods_and_checks": ["Plane-wave PAW DFT on slabs in the DFT code, with no zero-point terms. The structures were relaxed with r²SCAN+rVV10, and any other method is a single point on those. This sort of step missed our check against measurements. Against 6 measured segregation enthalpies on Si(001) and Ge(001), r²SCAN+rVV10 was off by 0.29 eV on average (53% of their mean size), and too low in 4. On the same structures the error was 0.30 eV (53%) in HSE06-D3(BJ), 0.26 eV (47%) in rev-vdW-DF2, 0.28 eV (51%) in RPBE. Of 9 differences over 0.3 eV between those cases, r²SCAN+rVV10 had the right sign in 8, and was off by 0.39 eV (72%) on average. The references are all one laboratory's, from growth that may not have reached equilibrium, and no compound was checked. RPBE has no dispersion term, so can put a state that dispersion binds, as it does a large adsorbed molecule, far too high. The methods' agreement is therefore also counted without it. "], "members": [{"member": "Al", "r²SCAN+rVV10": 0.2, "HSE06-D3(BJ)": 0.22, "rev-vdW-DF2": 0.22, "RPBE": 0.24, "ωB97M-V": 0.2}, {"member": "B", "note": "Its own record lists a doubt.", "r²SCAN+rVV10": -0.57, "HSE06-D3(BJ)": -0.69, "rev-vdW-DF2": -0.54, "RPBE": -0.64, "ωB97M-V": -0.56}, {"member": "Be", "note": "Its own record lists a doubt.", "r²SCAN+rVV10": -0.79, "HSE06-D3(BJ)": -1.36, "rev-vdW-DF2": -0.36, "RPBE": -0.41}, {"member": "Ca", "note": "Its own record lists a doubt. The program warned of one of its states in HSE06-D3(BJ).", "r²SCAN+rVV10": -2.42, "HSE06-D3(BJ)": -2.84, "rev-vdW-DF2": -1.92, "RPBE": -1.88}, {"member": "Ge", "note": "Its own record lists a doubt.", "r²SCAN+rVV10": -0.55, "HSE06-D3(BJ)": -0.62, "rev-vdW-DF2": -0.48, "RPBE": -0.43}, {"member": "In", "r²SCAN+rVV10": -0.7, "HSE06-D3(BJ)": -0.67, "rev-vdW-DF2": -0.62, "RPBE": -0.61, "ωB97M-V": -0.69}, {"member": "Mg", "note": "Its own record lists a doubt.", "r²SCAN+rVV10": -0.83, "HSE06-D3(BJ)": -1.36, "rev-vdW-DF2": -0.39, "RPBE": -0.31}, {"member": "Sc", "r²SCAN+rVV10": -0.75, "HSE06-D3(BJ)": -0.69, "rev-vdW-DF2": -0.62, "RPBE": -0.62, "ωB97M-V": -0.84}, {"member": "Si", "note": "Its own record lists a doubt.", "r²SCAN+rVV10": -0.36, "HSE06-D3(BJ)": -0.43, "rev-vdW-DF2": -0.29, "RPBE": -0.28}, {"member": "Sn", "note": "Its own record lists a doubt.", "r²SCAN+rVV10": -1.71, "HSE06-D3(BJ)": -1.85, "rev-vdW-DF2": -1.36, "RPBE": -1.3}, {"member": "Y", "r²SCAN+rVV10": -1.63, "HSE06-D3(BJ)": -1.55, "rev-vdW-DF2": -1.43, "RPBE": -1.43, "ωB97M-V": -1.79}, {"member": "Zn", "note": "Its own record lists a doubt.", "r²SCAN+rVV10": -0.85, "HSE06-D3(BJ)": -1.47, "rev-vdW-DF2": -0.44, "RPBE": -0.43}], "agreement": {"margin": 0.03, "all methods but RPBE": {"on_each_member's_sign": {"agree": 12, "disagree": 0}, "on_each_pair's_order": {"agree": 47, "disagree": 13, "too_close_to_tell": 6}}, "all methods": {"on_each_member's_sign": {"agree": 12, "disagree": 0}, "on_each_pair's_order": {"agree": 45, "disagree": 14, "too_close_to_tell": 7}}, "HSE06-D3(BJ) against r²SCAN+rVV10": {"on_each_member's_sign": {"agree": 12, "disagree": 0}, "on_each_pair's_order": {"agree": 60, "disagree": 0, "too_close_to_tell": 6}, "mean_difference": -0.196, "mean_absolute_difference_as_percent_of_the_mean_size": 24.0, "mean_absolute_difference_in_changes_between_members_as_percent_of_their_mean_size": 39.2}, "rev-vdW-DF2 against r²SCAN+rVV10": {"on_each_member's_sign": {"agree": 12, "disagree": 0}, "on_each_pair's_order": {"agree": 49, "disagree": 13, "too_close_to_tell": 4}, "mean_difference": 0.227, "mean_absolute_difference_as_percent_of_the_mean_size": 24.0, "mean_absolute_difference_in_changes_between_members_as_percent_of_their_mean_size": 27.9}, "ωB97M-V against r²SCAN+rVV10": {"on_each_member's_sign": {"agree": 5, "disagree": 0}, "on_each_pair's_order": {"agree": 10, "disagree": 0}, "mean_difference": -0.046, "mean_absolute_difference_as_percent_of_the_mean_size": 7.0, "mean_absolute_difference_in_changes_between_members_as_percent_of_their_mean_size": 11.5}, "RPBE against r²SCAN+rVV10": {"on_each_member's_sign": {"agree": 12, "disagree": 0}, "on_each_pair's_order": {"agree": 45, "disagree": 12, "too_close_to_tell": 9}, "mean_difference": 0.238, "mean_absolute_difference_as_percent_of_the_mean_size": 26.4, "mean_absolute_difference_in_changes_between_members_as_percent_of_their_mean_size": 31.5}}}, {"quantity": "the segregation energy from a deep layer to the lowest site in the second outermost layer of the atoms that it replaces, with any cover left in place, in eV", "methods_and_checks": ["Plane-wave PAW DFT on slabs in the DFT code, with no zero-point terms. The structures were relaxed with r²SCAN+rVV10, and any other method is a single point on those. This sort of step missed our check against measurements. Against 6 measured segregation enthalpies on Si(001) and Ge(001), r²SCAN+rVV10 was off by 0.29 eV on average (53% of their mean size), and too low in 4. On the same structures the error was 0.30 eV (53%) in HSE06-D3(BJ), 0.26 eV (47%) in rev-vdW-DF2, 0.28 eV (51%) in RPBE. Of 9 differences over 0.3 eV between those cases, r²SCAN+rVV10 had the right sign in 8, and was off by 0.39 eV (72%) on average. The references are all one laboratory's, from growth that may not have reached equilibrium, and no compound was checked. RPBE has no dispersion term, so can put a state that dispersion binds, as it does a large adsorbed molecule, far too high. The methods' agreement is therefore also counted without it. "], "members": [{"member": "Al", "r²SCAN+rVV10": -0.02, "HSE06-D3(BJ)": -0.02, "rev-vdW-DF2": -0.02, "RPBE": -0.02, "ωB97M-V": -0.02}, {"member": "B", "note": "Its own record lists a doubt.", "r²SCAN+rVV10": -0.22, "HSE06-D3(BJ)": -0.24, "rev-vdW-DF2": -0.23, "RPBE": -0.24, "ωB97M-V": -0.23}, {"member": "Be", "note": "Its own record lists a doubt.", "r²SCAN+rVV10": -0.63, "HSE06-D3(BJ)": -1.1, "rev-vdW-DF2": -0.39, "RPBE": -0.69}, {"member": "Ca", "note": "Its own record lists a doubt. The program warned of one of its states in HSE06-D3(BJ).", "r²SCAN+rVV10": -1.6, "HSE06-D3(BJ)": -1.55, "rev-vdW-DF2": -1.55, "RPBE": -1.69}, {"member": "Ge", "note": "Its own record lists a doubt.", "r²SCAN+rVV10": -0.27, "HSE06-D3(BJ)": -0.3, "rev-vdW-DF2": -0.23, "RPBE": -0.2}, {"member": "In", "r²SCAN+rVV10": -0.7, "HSE06-D3(BJ)": -0.69, "rev-vdW-DF2": -0.65, "RPBE": -0.66, "ωB97M-V": -0.71}, {"member": "Mg", "note": "Its own record lists a doubt.", "r²SCAN+rVV10": -0.54, "HSE06-D3(BJ)": -0.54, "rev-vdW-DF2": -0.52, "RPBE": -0.57}, {"member": "Sc", "r²SCAN+rVV10": -0.64, "HSE06-D3(BJ)": -0.6, "rev-vdW-DF2": -0.59, "RPBE": -0.66, "ωB97M-V": -0.66}, {"member": "Si", "note": "Its own record lists a doubt.", "r²SCAN+rVV10": -0.34, "HSE06-D3(BJ)": -0.38, "rev-vdW-DF2": -0.31, "RPBE": -0.28}, {"member": "Sn", "note": "Its own record lists a doubt.", "r²SCAN+rVV10": -0.95, "HSE06-D3(BJ)": -1.1, "rev-vdW-DF2": -0.79, "RPBE": -0.88}, {"member": "Y", "r²SCAN+rVV10": -1.38, "HSE06-D3(BJ)": -1.31, "rev-vdW-DF2": -1.31, "RPBE": -1.39, "ωB97M-V": -1.46}, {"member": "Zn", "note": "Its own record lists a doubt.", "r²SCAN+rVV10": -0.41, "HSE06-D3(BJ)": -0.44, "rev-vdW-DF2": -0.41, "RPBE": -0.46}], "agreement": {"margin": 0.03, "all methods but RPBE": {"on_each_member's_sign": {"agree": 11, "disagree": 0, "too_close_to_tell": 1}, "on_each_pair's_order": {"agree": 60, "disagree": 3, "too_close_to_tell": 3}}, "all methods": {"on_each_member's_sign": {"agree": 11, "disagree": 0, "too_close_to_tell": 1}, "on_each_pair's_order": {"agree": 59, "disagree": 4, "too_close_to_tell": 3}}, "HSE06-D3(BJ) against r²SCAN+rVV10": {"on_each_member's_sign": {"agree": 11, "disagree": 0, "too_close_to_tell": 1}, "on_each_pair's_order": {"agree": 63, "disagree": 1, "too_close_to_tell": 2}, "mean_difference": -0.0475, "mean_absolute_difference_as_percent_of_the_mean_size": 11.8, "mean_absolute_difference_in_changes_between_members_as_percent_of_their_mean_size": 24.5}, "rev-vdW-DF2 against r²SCAN+rVV10": {"on_each_member's_sign": {"agree": 11, "disagree": 0, "too_close_to_tell": 1}, "on_each_pair's_order": {"agree": 62, "disagree": 1, "too_close_to_tell": 3}, "mean_difference": 0.0583, "mean_absolute_difference_as_percent_of_the_mean_size": 9.4, "mean_absolute_difference_in_changes_between_members_as_percent_of_their_mean_size": 13.9}, "ωB97M-V against r²SCAN+rVV10": {"on_each_member's_sign": {"agree": 4, "disagree": 0, "too_close_to_tell": 1}, "on_each_pair's_order": {"agree": 10, "disagree": 0}, "mean_difference": -0.024, "mean_absolute_difference_as_percent_of_the_mean_size": 4.1, "mean_absolute_difference_in_changes_between_members_as_percent_of_their_mean_size": 5.3}, "RPBE against r²SCAN+rVV10": {"on_each_member's_sign": {"agree": 11, "disagree": 0, "too_close_to_tell": 1}, "on_each_pair's_order": {"agree": 62, "disagree": 1, "too_close_to_tell": 3}, "mean_difference": -0.00333, "mean_absolute_difference_as_percent_of_the_mean_size": 6.8, "mean_absolute_difference_in_changes_between_members_as_percent_of_their_mean_size": 11.7}}}]}